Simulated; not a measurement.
{"formula": "CsLiPuCl4", "space_group": "P2_1/m", "property": "refractive index and optical absorption", "method": {"name": "r²SCAN+rVV10 by independent particles, moved to HSE06's gap, without excitons, local fields, phonons or spin–orbit coupling", "program": "dft", "known_error": "We have no test on magnets, and in our tests on 54 other crystals with direct gaps over 1.2 eV, it missed the refractive index measured below the gap by 3% on average."}, "notes": ["Spin–orbit coupling, which is left out, splits a partly filled f shell, and may change the gap and this spectrum markedly.", "The onsets share the error of HSE06's gap. We have no test on such magnets, and in our tests on four magnetic dioxides of actinides HSE06 missed the measured gap by 0.3 eV on average.", "Coordinates of k are in the reciprocal axes of the conventional cell.", "The remaining notes are on the crystal's structure and ground state.", "A partly filled 5f shell has several states in r²SCAN, and a calculation can end in one that is up to 0.1 eV per atom above the lowest, with another gap and another ranking of the magnetic orders. In our tests, r²SCAN put plutonium's dihalides, Pu₂Cl₅ and Pu₂Br₅ 50 to 150 meV per atom below mixtures of the metal and the trihalide. That is doubtful, since a study of the phase diagram of Pu and PuCl₃ found no lower chloride (Los Alamos report LADC-5728).", "r²SCAN puts the filled 5f levels of plutonium too high and the empty ones too low, so the real gap may be much wider than r²SCAN's, as it was by 1.5 to 2 eV in our tests of three dioxides.", "r²SCAN+rVV10 can choose the wrong magnetic order, or give one to a crystal that really has none."], "caution": "Some of these results are doubtful; see the notes after them.", "structure": {"cell": {"a": 6.078, "b": 6.834, "c": 9.924, "beta": 116.05}, "sites": [["Cs", "2e", 0.185, 0.25, 0.4238], ["Li", "2e", 0.686, 0.25, 0.8003], ["Pu", "2e", 0.3262, 0.25, 0.9657], ["Cl", "2e", 0.888, 0.25, 0.6627], ["Cl", "2e", 0.919, 0.25, 0.0521], ["Cl", "4f", 0.4326, 0.5102, 0.7708]], "relaxed_in": "r²SCAN+rVV10", "starting_structure": "a calculated one from the Alexandria database"}, "values": {"refractive_index_at_long_wavelengths": 2.12, "electronic_permittivity": 4.54, "refractive_index_at_589_nm": 1.7, "refractive_index_at_589_nm_by_polarisation": {"along b": 1.27, "nearly perpendicular to the bc plane": 1.88, "at 10° from c": 1.93}, "birefringence_at_long_wavelengths": 0.602, "birefringence_at_589_nm": 0.663, "abbe_number": null, "onset_of_direct_absorption_at_1_per_μm_eV": 1.31, "onset_above_band_gap_eV": 0.0, "onset_of_direct_absorption_at_10_per_μm_eV": 1.34, "direct_absorption_at_589_nm_per_μm": 5.6, "efficiency_of_an_ideal_solar_cell_0.5_μm_thick_by_direct_absorption_percent": 30.5}, "ground_state": {"method": "r²SCAN+rVV10", "program": "dft", "energy_above_hull_meV_per_atom": 28, "magnetic_order": "ferromagnetic", "kind_of_order_is_decided_in_this_method": false}, "notes_on_the_results": {"notes": ["Every transition is moved up by 0.81 eV, which makes the least direct gap 1.31 eV, as in HSE06. That is also its band gap, to within 0.02 eV.", "The transition across r²SCAN+rVV10's least direct gap, at the zone-boundary point k = (0.5, 0, −0.5), is weak: its Kane energy 2|p|²/m is 0.01 eV, as a mean over polarisations. No transition at that point up to 3.0 eV higher has a mean Kane energy of 1 eV. But absorption is strong just above that gap, so the transition across the least direct gap doesn't describe the edge.", "Some polarisation reaches 1 per μm at 1.31 eV, and at 2.56 eV all of them do, a spread of 1.26 eV. The first polarisation lies nearly perpendicular to the bc plane and the last at 45° from c, 53° apart. In between, the strongest absorption falls back to 0.27 per μm, at 1.68 eV.", "Up to 8 eV, the mean ε₂, smoothed by 0.1 eV, has peaks of 8.2 at 1.4 eV, 0.64 at 2.1 eV, 0.99 at 3.1 eV and 0.98 at 3.7 eV.", "Light of 589 nm lies above the direct gap, so the index there is the real part of a complex one, which we haven't tested and which can change fast with the wavelength. The mean index rises by 0.1565 from 656 to 486 nm, for an Abbe number of 4.4, which doesn't count, since the crystal absorbs at or near those wavelengths.", "The mean indices, the absorption, its onsets and the efficiency are from n and k averaged over the three principal polarisations, whose permittivities are the eigenvalues of the complex tensor. The electronic permittivity is the mean of those eigenvalues in the static limit, and so needn't be the mean index squared. At 589 nm the three polarisations have indices of 1.27, 1.91 and 1.91, and coefficients 4πk/λ of 9.5, 6.4 and 0.82 per μm. The principal polarisations aren't all linear here, so their indices differ from those of linear ones, which give the birefringence. The onsets that are given for single polarisations are for linear ones, which needn't be these. Where the polarisations differ much, a real film or powder can be far from their mean, depending on its grains' size and orientation.", "Sunlight (AM1.5G) offers 35.8 mA/cm² above the band gap of 1.30 eV, of which a film 500 nm thick on a mirror, with no reflection at its front, absorbs 33.0. With only the radiative loss of a perfect absorber with that gap, a film's efficiency would be 30.5%. That is as uncertain as the absorption near the edge.", "At photon energies where a polarisation has a negative ε₁ and an ε₂ under 0.05, it reflects light and hardly absorbs it, so its k counts as zero in the absorption, the onsets and the efficiency. That holds for a uniform film, and for these smeared lines, which have no far tails. Lines with tails could absorb much of that light, and so could a film of very fine grains, unless all three ε₁ are negative. Counting that k would raise the efficiency from 30.5 to 32.5%.", "The shift exceeds the gap that it corrects, so the strength of the absorption near the edge is uncertain. Where that absorption is strong, the index is uncertain too, even at long wavelengths. In a magnet one shift for all transitions is crude, and those within an ion's own shell, which colour many such crystals, are missing. With Pu, spin–orbit coupling could lower the edge by anything from almost nothing to about 1.2 eV, and no value from this spectrum is corrected for that. If p, d or f levels of Pu form a band edge, spin–orbit coupling mixes them, which can brighten a weak or forbidden transition, though not one that parity forbids, and can shrink the spread between polarisations. r²SCAN+rVV10 misplaces the f levels of Pu, so the transitions from or to them are unreliable.", "The remaining notes are on the crystal's structure and ground state.", "The ground state's moments on plutonium are the spins alone, without the orbital moments that spin–orbit coupling brings. The real moments on plutonium, and their order, may be quite different, or they may vanish.", "The magnetic order is undecided, since the lowest states are too close to rank with confidence."]}, "run_times": {"this_property": ["HSE06 single point with band energies, 2 runs (14 atoms, 24 k-points, bands at 5 k-points, spin-polarised): 15 to 38 min each on 16 vCPUs (Intel Xeon).", "PBEsol+U single point, 3 runs (14 atoms, 12 k-points, spin-polarised): 17 s to 2.8 min each on 4 vCPUs (Intel Xeon), summing to 3.7 min.", "PBEsol+U search for the lowest filling of the orbitals (14 atoms, 12 k-points, spin-polarised, light settings): 3.2 min on 4 vCPUs (Intel Xeon).", "r²SCAN+rVV10 single point with independent-particle optics, 2 runs (14 atoms, 96 k-points, spin-polarised): 67 s (1 k-point for the optics, 43 empty bands) and 16 min (91 empty bands, k·p interpolation between the k-points) on 16 vCPUs (Intel Xeon).", "Together these used 19 vCPU-hours."]}}